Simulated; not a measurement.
{"formula": "RhTaO4", "space_group": "P2/c", "property": "band gap", "method": {"name": "HSE06, without phonons or spin–orbit coupling, but for the values that name the coupling", "program": "dft", "known_error": "In our tests on 13 compounds of Ru, Rh or Os without moments, to which it gave under 2.3 eV, HSE06's gap was always wider than the measured one, by 0.35 eV on average."}, "notes": ["The change that spin–orbit coupling makes to the gap is from HSE06 made self-consistent with it.", "Coordinates of k are in the reciprocal axes of the conventional cell."], "caution": "The crystal's structure or ground state is in some doubt; see the notes after the results.", "values": {"band_gap_eV": 2.31, "gap_type": "indirect", "valence_top_at": "zone-boundary point k = (0.5, 0.5, 0)", "conduction_bottom_at": "Γ", "least_direct_gap_eV": 2.54, "least_direct_gap_at": "zone-boundary point k = (0.5, 0.5, 0)", "band_gap_with_spin_orbit_eV": 2.3, "least_direct_gap_with_spin_orbit_eV": 2.56}, "structure": {"cell": {"a": 4.543, "b": 5.688, "c": 5.122, "beta": 90.3}, "sites": [["Rh", "2e", 0, 0.1445, 0.25], ["Ta", "2f", 0.5, 0.6653, 0.25], ["O", "4g", 0.2339, 0.1166, 0.9145], ["O", "4g", 0.2741, 0.3896, 0.4244]], "relaxed_in": "r²SCAN", "starting_structure": "a calculated one from the Open Quantum Materials Database"}, "ground_state": {"method": "r²SCAN", "program": "dft", "energy_above_hull_meV_per_atom": 35, "band_gap_eV": 0.98, "band_gap_with_spin_orbit_eV": 0.96, "magnetic_order": "none"}, "notes_on_the_results": {"notes": ["The remaining notes are on the crystal's structure and ground state.", "The crystal lies 35 meV per atom above another structure of this formula, one from our own calculations in space group P-42_1m."]}, "run_times": {"this_property": ["HSE06 single point with band energies, 2 runs (12 atoms): 9 s (36 k-points, bands at 1 k-point) and 20 s (108 k-points, bands at 4 k-points) on 16 vCPUs (AMD EPYC).", "HSE06+SOC single point with band energies (12 atoms, 36 k-points, bands at 1 k-point): 46 s on 16 vCPUs (AMD EPYC).", "Together these used 20 vCPU-minutes."]}}